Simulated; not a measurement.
{"formula": "GaAlN2", "space_group": "I-42d", "property": "point defect", "of": {"defect": "N vacancy"}, "method": {"name": "HSE06 supercell at one k-point, with the atoms held where r²SCAN left them after a search in PBEsol, and corrected for its size", "program": "VASP 6.6.1, with our DFT code for the band gap and the permittivities, and pydefect 0.10.1 for the correction", "known_error": "Seven anion vacancies' levels were 0.5 eV from measured ones on average."}, "notes": ["The remaining notes are on the crystal's structure and ground state.", "The gap in r²SCAN is typically 20 to 30% too narrow, by our tests."], "caution": "Some of these results are doubtful; see the notes after them.", "structure": {"cell": {"a": 4.432, "c": 8.871}, "sites": [["Ga", "4a", 0, 0, 0], ["Al", "4b", 0, 0, 0.5], ["N", "8d", 0.2626, 0.25, 0.125]], "relaxed_in": "r²SCAN", "starting_structure": "a calculated one from the Alexandria database"}, "values": {"host_band_gap_eV": 4.23, "stable_charges": [3, 2, 1, 0, -1], "transition_levels": [{"charges": "+3/+2", "above_valence_band_eV": 0.53, "below_conduction_band_eV": 3.7}, {"charges": "+2/+1", "above_valence_band_eV": 0.64, "below_conduction_band_eV": 3.59}, {"charges": "+1/0", "above_valence_band_eV": 3.54, "below_conduction_band_eV": 0.69}, {"charges": "0/-1", "above_valence_band_eV": 3.88, "below_conduction_band_eV": 0.35}]}, "ground_state": {"method": "r²SCAN", "program": "our DFT code", "energy_above_hull_meV_per_atom": 14, "magnetic_order": "none"}, "notes_on_the_results": {"notes": ["Charges from +3 to −3 were calculated, in a supercell of 80 atoms whose images lie 9.9 Å apart. There, at one mean-value k-point, away from Γ, VASP relaxed 20 defect structures with PBEsol, and then, with r²SCAN, the best at each charge that the defect held. A relaxation stops, often at its first step in the second functional, once it is predicted to gain under 4 meV more in the first or 8 meV in the second, and that gain is counted. One that runs out of steps may have up to 50 meV left. The size correction (after Kumagai and Oba) uses a static permittivity of 8.9.", "VASP then ran HSE06 on five of the defect's structures and on the perfect cell, with the atoms held. Those are the states that were stable in r²SCAN or might become so, and the hybrid hasn't tested any other charge. The valence-band top is the perfect cell's highest level, moved by r²SCAN's step from its k-point to the true top, and the gap of 4.2 eV is HSE06's by our DFT code.", "As the Fermi level rises through the gap, the defect's charge goes from +3 to +2, then +1, then 0, then −1. (+3/+2) lies 0.53 eV above the valence-band top and 3.70 eV below the conduction-band bottom. (+2/+1) lies 0.64 eV above the valence-band top and 3.59 eV below the conduction-band bottom. (+1/0) lies 3.54 eV above the valence-band top and 0.69 eV below the conduction-band bottom. (0/−1) lies 3.88 eV above the valence-band top and 0.35 eV below the conduction-band bottom.", "Counting from the valence-band top, the study from r²SCAN's energies, in the same gap, has (+3/+2) at 0.51 eV; (+2/+1) at 0.69 eV; (+1/0) at 3.48 eV; (0/−1) at 3.92 eV.", "At a charge of +3, its 2 nearest Al (at first 1.89 Å away) move about 0.45 Å outwards, and its 2 nearest Ga (at first 1.95 Å away) move about 0.4 Å outwards. At a charge of +2, with one unpaired electron and 33% of the atoms' spin on two Ga and one N, its 2 nearest Al (at first 1.89 Å away) move about 0.25 Å outwards, and its 2 nearest Ga (at first 1.95 Å away) move about 0.2 Å outwards. At a charge of +1, its 2 nearest Al (at first 1.89 Å away) move about 0.1 Å outwards, and its 2 nearest Ga (at first 1.95 Å away) move by under 0.05 Å on average. At a charge of 0, with one unpaired electron and 49% of the atoms' spin on two Ga, its 2 nearest Al (at first 1.89 Å away) move by under 0.05 Å on average, and its 2 nearest Ga (at first 1.95 Å away) move about 0.05 Å inwards. At a charge of −1, its 2 nearest Al (at first 1.89 Å away) move about 0.05 Å inwards, and its 2 nearest Ga (at first 1.95 Å away) move about 0.1 Å inwards.", "The charge +2 is stable by only 0.05 eV, which is within this method's error, so it may not be stable at all. HSE06 often makes so wide a gap too narrow, by a few tenths of an eV or, in the widest, by over 2 eV, so levels may lie further from one edge or both than is given, and one just inside the true gap may be missed.", "The remaining notes are on the crystal's structure and ground state.", "Another structure of this formula, one from the Materials Project in space group P3m1, lies 6 meV per atom below the crystal."]}, "run_times": {"this_property": ["Our DFT code, r²SCAN single point (8 atoms, 5×5×5 k-mesh): 5 s on 4 vCPUs (AMD EPYC).", "Our DFT code, HSE06 single point with band energies (8 atoms, 75 k-points, bands at 1 k-point): 14 s on 16 vCPUs (AMD EPYC).", "Our DFT code, r²SCAN single point with band energies (8 atoms, 245 k-points, bands at 4 k-points): 5 s on 4 vCPUs (AMD EPYC).", "Our DFT code, r²SCAN DFPT Γ-point phonons, permittivity and Born charges with their ground state (8 atoms, 5×5×5 k-mesh, further k-points of its own for the field's response): 22 s on 4 vCPUs (AMD EPYC).", "pydefect, finite-size charge corrections, 27 runs: 2 to 4 s each on 4 vCPUs, summing to 65 s.", "Its runs, timed or not, include those on the perfect crystal, and the semilocal search for the defect's structures."]}}